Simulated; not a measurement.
{"formula": "TiO", "space_group": "P-6m2", "property": "relaxed structure and formation energy", "method": {"name": "r²SCAN+U (U = 1.4 eV on Ti)", "program": "dft", "known_error": "On oxides and halides with a U in our tests, it missed measured formation enthalpies by 0.03 eV per atom and volumes by 1% on average. Its competing phases and elements may have used any of our builds. Put on one zero, their energies agreed within 0.13 meV per atom in nine of ten, but about one magnetic run in fifty ended in another state."}, "notes": ["A learned potential took the relaxation's first steps, and DFT finished it. No distortion of lower symmetry was looked for, except any that an order of spins or orbitals brings, so the crystal may be unstable against one.", "The hull is built from a list of measured and predicted phases of these elements, in the same method. Most of those were relaxed by a learned potential and then loosely by DFT, which in a few left the potential's cell as it was.", "The energies of the metals with a U, and of O₂, F₂ and Cl₂, each have a shift that is fitted to measured formation enthalpies.", "The formation energy is relative to Ti's fitted energy and O₂'s fitted energy.", "A real form can lie above another if it is made at high pressure or temperature. DFT can also misrank two forms, as r²SCAN puts rutile above anatase, and hcp Co above bcc."], "caution": "Some of these results are doubtful; see the notes after them.", "values": {"formation_energy_eV_per_atom": -2.525, "energy_above_hull_meV_per_atom": 96, "band_gap_eV": 0.0, "states_at_fermi_level_per_eV_per_atom": 0.015, "unenhanced_sommerfeld_coefficient_mJ_per_K2_per_mol_of_atoms": 0.04, "density_g_per_cm3": 5.48, "volume_Å3_per_atom": 9.68, "magnetic_order": "none", "dimensions_of_bonding": 3, "is_polar": false, "nearest_neighbours_Å": {"Ti–O": 2.15}, "neighbours": {"Ti": "6 O at 2.15 Å and 8 Ti (6 at 2.81 and 2 at 2.82 Å) [TiO₆ trigonal prism]", "O": "6 Ti at 2.15 Å"}, "lowest_mixture_of_other_formulas": [{"formula": "Ti2O3", "space_group": "Immm", "share_of_atoms": 0.833, "formation_energy_eV_per_atom": -3.146, "structure_is_from": "OQMD"}, {"formula": "Ti", "share_of_atoms": 0.167}], "energy_above_that_mixture_meV_per_atom": 96}, "measured": ["Measured on TiO (rock salt, Fm-3m): density 4888 kg/m³.", "Measured on TiO (phase not stated): density 4.93 g/cm³.", "Measured on TiO (phase not stated): density 4.89 g/cm³ (298 K).", "Measured on TiO (α): formation enthalpy -519 kJ/mol (298 K).", "Measured on TiO (phase not stated): formation enthalpy -2.81 eV/atom (298 K).", "Measured on TiO (NaCl type, Fm-3m): formation enthalpy -517 kJ/mol.", "Measured on TiO (Fm-3m): volume 9.89 Å³/atom (diffraction).", "Measured on TiO (Fm-3m): volume 9.11 Å³/atom (diffraction)."], "structure": {"cell": {"a": 2.813, "c": 2.823}, "sites": [["Ti", "1a", 0, 0, 0], ["O", "1d", "1/3", "2/3", 0.5]], "relaxed_in": "r²SCAN+U (U = 1.4 eV on Ti)", "before_relaxation": {"source": "a calculated one from the Open Quantum Materials Database", "space_group": "P-6m2", "cell": {"a": 2.806, "c": 2.816}, "sites": [["Ti", "1a", 0, 0, 0], ["O", "1d", "1/3", "2/3", 0.5]]}}, "notes_on_the_results": {"notes": ["The states at the Fermi level are averaged over about 0.1 eV. The mesh of k-points doesn't resolve so few, so they and the Sommerfeld coefficient are only rough.", "Through its 6 O, Ti shares faces with 2 Ti, edges with 6 Ti, and corners with 12 Ti (Ti–O–Ti 136°).", "Another structure of this formula, one from the Materials Project in space group P-62m, lies 83 meV per atom below the crystal. That structure has a formation energy of −2.609 eV per atom and 10.5 Å³ per atom, and is listed with 6 atoms in its primitive cell. On its own mesh of k-points, that structure's gap is zero in r²SCAN+U (a full calculation may find another magnetic order, and a gap that differs by about 1 eV). The Materials Project or the COD lists a sample in that space group.", "The relaxed crystal is itself among the listed phases, one from the Materials Project, and the Materials Project or the COD lists a sample in its space group.", "The lowest calculated mixture of competing phases rests on the fitted energy of Ti, with which that metal's compounds are usually off by 0.1 eV for each of its atoms, and seldom by over 0.3. Alloys and other metal-rich compounds of Ti are left out in r²SCAN+U, and one of them might lower the mixture.", "No lower state came from starting with parallel or opposed spins.", "Occupations of the d shells' natural orbitals, out of 1 for each spin, with U = 1.4 eV on Ti: Ti, 0.42, 0.34 × 2, 0.14 × 2 in both spins.", "It has no gap, as the valence and conduction bands overlap, by at least 0.09 eV.", "The crystal comes out as a metal with its U, which suits insulators: a U favours moments, and an order of charges or orbitals that would open a gap can be missed."]}, "run_times": {"relaxation_and_ground_state": ["The learned potential PET-MAD, first guess at the structure, which DFT may not use (2 atoms): 9 s on 4 vCPUs (AMD EPYC).", "r²SCAN+U single point, 7 runs: from 4 s (2 atoms, 10×10×10 k-mesh, light settings) to 9 s (4 atoms, 500 k-points, spin-polarised, light settings) on 4 vCPUs (AMD EPYC), summing to 42 s.", "r²SCAN+U relaxation, 2 runs (2 atoms): 16 s (18×18×18 k-mesh, 6 steps) and 22 s (13,248 k-points, 4 steps) on 4 vCPUs (AMD EPYC).", "r²SCAN+U single point with band energies, 4 runs (2 atoms, 13,248 k-points): from 10 s (bands at 6 k-points) to 18 s (bands at 2,414 k-points) on 4 vCPUs (AMD EPYC), summing to 56 s.", "Together these used 9.7 vCPU-minutes."]}}